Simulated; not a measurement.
{"formula": "BaZn", "space_group": "Pm-3m", "property": "orbital make-up of the electronic states", "method": {"name": "r²SCAN, with Löwdin's projections of the states", "program": "our DFT code", "known_error": "In our tests on 61 crystals, our DFT code and VASP agreed within 0.05 eV on a centre and 1 point on a share nine times in ten, but another choice of orbitals often changes a share by 10 to 60% of itself, and typically moves a centre by 0.1 eV, or by 0.3 for an early metal's d and 0.7 for a metal's p."}, "notes": ["Our DFT code projects the states on free atoms' orbitals, made orthogonal by Löwdin's method, and our own script averages over energy, so counts and shares are approximate.", "A shell's centre is the mean energy of the middle 80% of its filled states, over all its element's atoms, and its marks are the means around their 10% and 90% points. Its count includes its share of the bonds, so a formally empty shell has one too.", "In our tests against measurement (in arXiv:1505.05245 and arXiv:2007.11150), r²SCAN put the d states of Zn and Cd 1.6 to 3.2 eV too high.", "Energies are from the Fermi level, and states are counted down to −17 eV. A shell may have gaps between its marks, so its centre is a mean and needn't be a level. Weight in a distant band can pull a mark far out, and the centre too.", "Densities of states are of both spins, and are converged to about 5%, except beside narrow peaks and in dips. Those at the Fermi level are averaged over about 0.1 eV, so beside a steep edge they take in its tail.", "The rest of the states lies in shells that aren't named, such as most elements' outer s, or in no orbital, as between the atoms. Most metals' empty p shells aren't projected on, so their neighbours' counts and shares take in part of that weight.", "The empty d shell of Ba is projected on for the shares, and not for the counts.", "The d shell of Ba is wide enough to take in part of the neighbours' states, so its weight at the Fermi level can be too high.", "These states are calculated without spin–orbit coupling, which would split Ba 5p.", "The remaining notes are on the crystal's structure and ground state.", "A real form can lie above another if it is made at high pressure or temperature. DFT can also misrank two forms, as r²SCAN puts rutile above anatase, and hcp Co above bcc."], "caution": "The crystal's structure or ground state is in some doubt; see the notes after the results.", "values": {"filled_shells": {"Ba 5p": {"electrons_per_atom": 6.0, "centre_eV": -14.09, "lower_mark_eV": -14.4, "upper_mark_eV": -13.8}, "Zn 3d": {"electrons_per_atom": 10.0, "centre_eV": -7.2, "lower_mark_eV": -7.2, "upper_mark_eV": -7.2}}, "states_at_the_fermi_level_per_eV_per_atom": 0.72, "mean_states_per_eV_per_atom_in_ranges_from_the_fermi_level": {"−1.5 to 0 eV": 0.66, "−0.3 to 0 eV": 0.94, "0 to 0.3 eV": 0.66, "0 to 1.5 eV": 0.72}, "shares_at_the_fermi_level_percent": {"Ba 5d": 63, "the rest": 36}, "states_at_the_fermi_level_per_eV_per_atom_of_its_element": {"Ba 5d": 0.91, "Zn 3d": 0.005}}, "structure": {"cell": {"a": 4.08}, "sites": [["Ba", "1a", 0, 0, 0], ["Zn", "1b", 0.5, 0.5, 0.5]], "relaxed_in": "r²SCAN", "starting_structure": "a calculated one from the Open Quantum Materials Database"}, "ground_state": {"method": "r²SCAN", "program": "our DFT code", "energy_above_hull_meV_per_atom": 31, "magnetic_order": "none"}, "notes_on_the_results": {"notes": ["Within 1.5 eV of the Fermi level the density of states, per eV and atom and averaged over about 0.1 eV, is highest (1.29) at +0.85 eV. It stays above half of that from +0.33 to +1.08 eV. Within 1.5 eV of the Fermi level it is lowest (0.098) at the lower end of that range.", "The remaining notes are on the crystal's structure and ground state.", "The crystal's relaxation began in space group Pmma with 4 atoms in the primitive cell, and ended within 0.03 Å of the higher symmetry of space group Pm-3m.", "Another structure of this formula, one built by analogy with a form of SrZn, in space group Pnma, lies 19 meV per atom below the crystal."]}, "run_times": {"this_property": ["Our DFT code, r²SCAN single point with density of states, 2 runs (2 atoms, 9×9×9 k-mesh, 16×16×16 k-mesh for the density of states): 7 to 10 s each on 4 vCPUs (Intel Xeon).", "Of these, the runs added for the analysis of the shells (methods run: r²SCAN) used 28 vCPU-seconds.", "Of these, the runs added for the analysis of the Fermi level (methods run: r²SCAN) used 40 vCPU-seconds.", "A calculation may also rest on runs that weren't added for it."]}}